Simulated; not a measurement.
{"formula": "RbLiThSe3", "space_group": "Cmcm", "property": "effective masses", "method": {"name": "r²SCAN+rVV10 without spin–orbit coupling or phonons, as the bare bands' conductivity masses, averaged over each edge's carriers at 300 K", "program": "The DFT code and BoltzTraP2 26.3.1", "known_error": "We have no test on the bands of thorium, whose masses depend strongly on the functional."}, "notes": ["A carrier's mass is the harmonic mean over directions.", "The distance to the next band is the least at one k-point, among the states within 0.1 eV of the edge.", "In reality an actinide's 5f bands are much changed by spin–orbit coupling and by correlation, which are left out, so the figures for any edge that is made of them are only a rough guide.", "Coordinates of k are in the reciprocal axes of the conventional cell.", "The remaining notes are on the crystal's structure and ground state.", "The gap in r²SCAN+rVV10 is typically 20 to 30% too narrow, by our tests."], "values": {"electron_mass_mₑ": 0.89, "electron_masses_by_direction_mₑ": {"along a": 0.55, "along b": 1.1, "along c": 1.6}, "electron_density_of_states_mass_mₑ": 0.98, "effective_density_of_conduction_states_at_300_K_per_cm3": 2.4e+19, "conduction_bottom_at": "zone-boundary point k = (0, 1, 0)", "distance_to_the_next_conduction_band_eV": 0.14, "hole_mass_mₑ": 2.0, "hole_masses_by_direction_mₑ": {"along a": 1.4, "along b": 2.4, "along c": 2.7}, "hole_density_of_states_mass_mₑ": 4.5, "effective_density_of_valence_states_at_300_K_per_cm3": 2.4e+20, "valence_top_at": "zone-boundary point k = (0, 1, 0)", "distance_to_the_next_valence_band_eV": 0.0}, "structure": {"cell": {"a": 4.328, "b": 14.543, "c": 11.193}, "sites": [["Rb", "4c", 0, 0.2586, 0.25], ["Li", "4c", 0, 0.5387, 0.25], ["Th", "4a", 0, 0, 0], ["Se", "4c", 0, 0.9439, 0.25], ["Se", "8f", 0, 0.3728, 0.5555]], "relaxed_in": "r²SCAN+rVV10", "starting_structure": "a calculated one from the Open Quantum Materials Database"}, "ground_state": {"method": "r²SCAN+rVV10", "program": "dft", "energy_above_hull_meV_per_atom": 0, "magnetic_order": "none"}, "run_times": {"this_property": ["r²SCAN+rVV10 single point with band energies, 6 runs (12 atoms, 24 k-points): from 11 s (bands at 255 k-points) to 36 s (bands at 320 k-points) on 16 vCPUs, summing to 2.2 min.", "r²SCAN+rVV10 single point with band energies (12 atoms, 24 k-points, bands at 1 k-point): 14 s on 4 vCPUs (AMD EPYC).", "BoltzTraP2, band interpolation and Boltzmann transport (12 atoms, 8 bands, 755 irreducible k-points): 14 s on 4 vCPUs (AMD EPYC).", "Together these used 37 vCPU-minutes."]}}